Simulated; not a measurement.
{"formula": "Sn3F8", "space_group": "P2_1/c", "property": "quasiparticle band gap", "method": {"name": "G₀W₀ from r²SCAN, without phonons or spin–orbit coupling, but for the values that name the coupling", "program": "dft", "known_error": "In our tests on 16 semiconductors with heavy atoms, none an oxide, G₀W₀ from r²SCAN missed the measured band gap by 0.2 eV on average without spin–orbit coupling, and by 0.13 with it."}, "notes": ["For the gap with spin–orbit coupling, each band edge is moved as the coupling moves it in r²SCAN.", "Excitons absorb light below this gap: in our calculations on halides by 0.1 eV in a network with a narrow gap, as in PbI₂, and by 0.5 to 2.3 eV where the gap is wide or the complexes are separate, as in NaCl, LiF and Cs₂TiBr₆.", "The DFT code gives the quasiparticle levels, and our own scripts extrapolate them in plane waves and k-points and interpolate them onto a denser mesh of k-points.", "Coordinates of k are in the reciprocal axes of the conventional cell."], "values": {"band_gap_eV": 6.19, "gap_type": "indirect", "valence_top_at": "near k = (0.25, 0, −0.69)", "conduction_bottom_at": "near k = (0, 0.33, 0)", "least_direct_gap_eV": 6.38, "least_direct_gap_at": "near k = (0, 0.29, 0)", "numerical_error_eV": 0.07, "quasiparticle_weight_at_valence_top": 0.81, "quasiparticle_weight_at_conduction_bottom": 0.84, "gap_between_the_same_states_in_r²SCAN_eV": 3.8, "gap_between_the_same_states_with_bare_exchange_eV": 11.1, "band_gap_with_spin_orbit_eV": 6.18, "least_direct_gap_with_spin_orbit_eV": 6.37}, "structure": {"cell": {"a": 5.044, "b": 5.278, "c": 13.371, "beta": 112.07}, "sites": [["Sn", "2a", 0, 0, 0], ["Sn", "4e", 0.3165, 0.0501, 0.3326], ["F", "4e", 0.086, 0.1115, 0.753], ["F", "4e", 0.1114, 0.1813, 0.4458], ["F", "4e", 0.2696, 0.6917, 0.4551], ["F", "4e", 0.3052, 0.0408, 0.1441]], "relaxed_in": "r²SCAN+rVV10", "starting_structure": "a calculated one from the Materials Project"}, "ground_state": {"method": "r²SCAN+rVV10", "program": "dft", "energy_above_hull_meV_per_atom": 0, "band_gap_eV": 3.76, "band_gap_with_spin_orbit_eV": 3.75, "magnetic_order": "none"}, "notes_on_the_results": {"notes": ["G₀W₀ starts from r²SCAN without rVV10, whose gap on this structure is 3.79 eV.", "On 18 k-points, with the screening and the empty bands cut off at 100 eV, G₀W₀'s gap is an unconverged 6.10 eV. Extrapolating the mesh, from 8 and 18 points, changes that by −0.02 eV. Extrapolating the basis, by runs with harder PAW files and cutoffs of up to 260 eV on a coarser mesh, and by a remainder that is fitted to higher cutoffs in small cells, changes it by +0.11 eV. An edge lies between the mesh's points, where the correction is interpolated. The numerical error is about ±0.07 eV, mostly from the basis.", "Spin–orbit coupling changes r²SCAN's gap by under 0.02 eV."]}, "run_times": {"this_property": ["G₀W₀@r²SCAN quasiparticle energies with their ground state, 3 runs (22 atoms): from 24 s (4 k-points, 847 bands, 100 eV screening cutoff) to 50 s (4 k-points, 928 bands, 105 eV screening cutoff) on 4 vCPUs (AMD EPYC), summing to 1.8 min.", "G₀W₀@r²SCAN quasiparticle energies with their ground state, 2 runs (22 atoms): 19 s (18 k-points, 847 bands, 100 eV screening cutoff) and 34 s (4 k-points, 1,710 bands, 165 eV screening cutoff) on 16 vCPUs (AMD EPYC).", "G₀W₀@r²SCAN quasiparticle energies with their ground state (22 atoms, 4 k-points, 3,263 bands, 260 eV screening cutoff): 3.5 min on 60 vCPUs (AMD EPYC).", "r²SCAN+rVV10 single point with band energies (22 atoms, 32 k-points, bands at 8 k-points): 9 s on 16 vCPUs (AMD EPYC).", "r²SCAN+rVV10 single point with band energies (22 atoms, 32 k-points, bands at 4 k-points): 12 s on 4 vCPUs (AMD EPYC).", "r²SCAN single point (22 atoms, 32 k-points): 10 s on 4 vCPUs (AMD EPYC).", "r²SCAN single point (22 atoms, 120 k-points): 9 s on 16 vCPUs (AMD EPYC).", "r²SCAN single point with band energies, 2 runs (22 atoms, 32 k-points): 7 s (bands at 31 k-points) and 12 s (bands at 90 k-points) on 16 vCPUs (AMD EPYC).", "r²SCAN+SOC single point with band energies (22 atoms, 32 k-points, with a search for the band edges over many further k-points): 17 s on 16 vCPUs (AMD EPYC).", "r²SCAN single point with band energies (22 atoms, 32 k-points, bands at 5 k-points): 13 s on 4 vCPUs (AMD EPYC).", "Together these used 4.1 vCPU-hours."]}}